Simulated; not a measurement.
{"formula": "BaIr2In8", "space_group": "C2/m", "property": "relaxed structure and formation energy", "method": {"name": "r²SCAN", "program": "dft", "known_error": "On alloys and other crystals with few anions or none in our tests, it missed measured formation enthalpies by 0.05 eV per atom and volumes by 1.5% on average. Its competing phases and elements may have used any of our builds. Put on one zero, their energies agreed within 0.13 meV per atom in nine of ten, but about one magnetic run in fifty ended in another state."}, "notes": ["A learned potential took the relaxation's first steps, and DFT finished it. No distortion of lower symmetry was looked for, except any that an order of spins or orbitals brings, so the crystal may be unstable against one.", "The values with spin–orbit coupling rest on a further run, with no atom moved. All the others leave it out.", "The hull is built from a list of measured and predicted phases of these elements, in the same method. Most of those were relaxed by a learned potential and then loosely by DFT, which in a few left the potential's cell as it was.", "In our tests the cohesive energies of 22 transition metals missed by 0.4 eV per atom on average, and a compound carries its elements' errors in proportion.", "The states at the Fermi level are averaged over about 0.1 eV.", "A label such as In1 counts that element's sites, in the structure's order.", "The formation energy is relative to bcc Ba, fcc Ir and tetragonal In."], "values": {"formation_energy_eV_per_atom": -0.298, "energy_above_hull_meV_per_atom": 108, "cohesive_energy_eV_per_atom": 3.52, "band_gap_eV": 0.0, "states_at_fermi_level_per_eV_per_atom": 0.31, "unenhanced_sommerfeld_coefficient_mJ_per_K2_per_mol_of_atoms": 0.73, "density_g_per_cm3": 8.63, "volume_Å3_per_atom": 25.2, "magnetic_order": "none", "formation_energy_with_spin_orbit_eV_per_atom": -0.296, "band_gap_with_spin_orbit_eV": 0.0, "states_at_fermi_level_with_spin_orbit_per_eV_per_atom": 0.3, "dimensions_of_bonding": 3, "is_polar": false, "nearest_neighbours_Å": {"Ir–In": 2.63, "Ba–In": 3.38}, "neighbours": {"Ba": "12 In at 3.38 to 3.69 Å [cuboctahedron]", "Ir": "8 In at 2.63 to 2.89 Å", "In1": "2 Ir at 2.63 Å (179° apart), 4 In (2 at 2.99 and 2 at 3.15 Å) and 1 Ba at 3.38 Å", "In2": "2 Ir at 2.89 Å, 6 In (5 at 2.99 to 3.08 and 1 at 3.48 Å) and 1 Ba at 3.59 Å", "In3": "2 Ir at 2.73 and 2.88 Å, 4 In at 3.02 to 3.15 Å and 2 Ba at 3.58 and 3.69 Å"}, "lowest_mixture_of_other_formulas": [{"formula": "BaIr2In9", "space_group": "P6/mmm", "share_of_atoms": 0.654, "formation_energy_eV_per_atom": -0.395, "structure_is_from": "the Materials Project"}, {"formula": "Ba2Ir4In13", "space_group": "Cmc2_1", "share_of_atoms": 0.345, "formation_energy_eV_per_atom": -0.427, "structure_is_from": "the Materials Project"}], "energy_above_that_mixture_meV_per_atom": 108}, "structure": {"cell": {"a": 9.249, "b": 11.631, "c": 5.26, "beta": 101.52}, "sites": [["Ba", "2a", 0, 0, 0], ["Ir", "4h", 0, 0.2895, 0.5], ["In", "4g", 0, 0.2909, 0], ["In", "4i", 0.3923, 0, 0.2365], ["In", "8j", 0.2207, 0.1298, 0.5915]], "relaxed_in": "r²SCAN", "before_relaxation": {"source": "a calculated one from the Alexandria database", "space_group": "C2/m", "cell": {"a": 9.237, "b": 11.819, "c": 5.298, "beta": 101.42}, "sites": [["Ba", "2a", 0, 0, 0], ["Ir", "4h", 0, 0.2912, 0.5], ["In", "4g", 0, 0.2866, 0], ["In", "4i", 0.3948, 0, 0.2304], ["In", "8j", 0.2194, 0.1294, 0.5921]]}}, "notes_on_the_results": {"notes": ["Another structure of this formula, one built by analogy with a form of SrIr₂In₈, in space group Pbam, lies 104 meV per atom below the crystal. That structure has a formation energy of −0.401 eV per atom and 23.3 Å³ per atom, and is listed with 44 atoms in its primitive cell. On its own mesh of k-points, that structure's gap is zero in r²SCAN.", "No lower state came from starting with parallel or opposed spins."]}, "run_times": {"relaxation_and_ground_state": ["The learned potential PET-MAD, first guess at the structure, which DFT may not use (11 atoms): 15 s on 4 vCPUs (AMD EPYC).", "r²SCAN single point, 3 runs (11 atoms): from 17 s (128 k-points, light settings) to 30 s (120 k-points, light settings) on 4 vCPUs (Intel Xeon), summing to 71 s.", "r²SCAN single point, 8 runs: from 7 s (11 atoms, 360 k-points) to 27 s (22 atoms, 4×4×4 k-mesh, spin-polarised, light settings) on 16 vCPUs, summing to 97 s.", "r²SCAN relaxation (11 atoms, 144 k-points, 6 steps): 21 s on 16 vCPUs (Intel Xeon).", "r²SCAN single point with band energies (11 atoms, 196 k-points, bands at 261 k-points): 24 s on 16 vCPUs (Intel Xeon).", "r²SCAN single point with density of states (11 atoms, 80 k-points, 640-point k-mesh for the density of states): 8 s on 16 vCPUs (AMD EPYC).", "r²SCAN+SOC single point with density of states (11 atoms, 80 k-points, 640-point k-mesh for the density of states): 75 s on 16 vCPUs (Intel Xeon).", "Together these used 66 vCPU-minutes."]}}